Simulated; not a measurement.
{"material": "amorphous Lu₀.₆Y₀.₄O₁.₂₉N₀.₁₄ on 4H-SiC", "family": "amorphous insulators on GaN and silicon carbide", "design": {"channel": "4H-SiC", "host": "Lu", "guest": "Y", "share": 0.4, "nitrogen": 0.1}, "what": "one periodic stack of amorphous Lu₀.₆Y₀.₄O₁.₂₉N₀.₁₄ and 4H-SiC(0001), with two interfaces", "formula": "Lu23Y15C120H24N6O60Si120", "method": "Quenched from the melt with the learned potential PET-MAD, and partly relaxed in r²SCAN with the channel's inner planes held. The barriers use this stack's line-up, HSE06 edges for the channel, and dielectric-dependent PBE0 edges for the vibrating glass. The channel is two mirrored halves, whose backs are capped with hydrogen and face each other across a gap.", "check_against_measurements": {"summary": "Barriers for holes were compared with 18 photoemission values from three groups, mostly of simple oxides on GaN. A change of insulator within one group's values was 0.63 eV off, against 1.03 eV for predicting no change, but among the metal oxides alone it was hardly better than predicting no change. Barriers for electrons failed the same check (1.6 eV off, no better than no change), and oxynitrides, the interface's own dipole and the other properties are unchecked.", "properties": {"barrier for holes": {"bar": "missed, with an error in a change of 0.63 eV, where 0.5 was allowed and predicting no change gives 1.03", "least_change_taken_as_resolved": "0.65 eV"}}, "failed": {"barrier for electrons": "an error in a change of 1.63 eV, against a bar of 0.50 and 1.60 for predicting no change"}}, "known_limit": "Against 12 measured cases on GaN and SiC, ten of this method's conduction edges were within about 0.8 eV, as often high as low. MgO's was about 3 eV too low, and that of an oxide of Al and Ti 1.5 eV too high. So a change in the barrier for electrons between insulators was no better than predicting none.", "caveats": ["By our own rule, a cell is partly crystallised if its cations' strongest Bragg peak is over half a perfect crystal's. Glassy ones have 0.15 to 0.4 of it, and some lie between.", "The hybrid's gaps of these glasses can miss those of real films by about 2 eV either way. Silica's is 9.9 eV against a measured 8.9 (Afanas'ev and Stesmans, 2000), and MgO's barriers on GaN are 2.3 eV for holes and 0.1 for electrons, against a measured 1.2 and 2.8 (Supardan and colleagues, 2019)."], "quench_ps": 13.8, "partly_crystallised": false, "strongest_bragg_peak_of_the_cations": 0.479, "barriers_ev": {"electrons": -0.162, "holes": 1.475}, "r2scan_gap_at_one_k_point_ev": 0.644, "largest_force_left_ev_angstrom": 0.207, "structure_from_learned_potential": {"lattice_angstrom": [[9.228, 5.328, 0.0], [-9.228, 5.328, 0.0], [0.0, 0.0, 44.773]], "sites_fractional": [["Si", 0.9979, 0.4984, 0.6138], ["Si", 0.169, 0.8342, 0.613], ["Si", 0.001, 0.0028, 0.6131], ["Si", 0.1707, 0.3374, 0.6114], ["Si", 0.3313, 0.6668, 0.612], ["Si", 0.3342, 0.1702, 0.6124], ["Si", 0.4987, 0.5015, 0.6104], ["Si", 0.6642, 0.8333, 0.6127], ["Si", 0.5006, 0.0024, 0.6106], ["Si", 0.6656, 0.333, 0.6125], ["Si", 0.8296, 0.6672, 0.6137], ["Si", 0.8298, 0.1651, 0.6121], ["C", 0.1648, 0.6662, 0.5985], ["C", 0.3326, 0.0012, 0.5979], ["C", 0.1661, 0.1682, 0.5979], ["C", 0.3333, 0.5033, 0.5968], ["C", 0.4985, 0.8326, 0.5978], ["C", 0.4997, 0.3348, 0.5973], ["C", 0.6664, 0.669, 0.5976], ["C", 0.8324, 0.9994, 0.5985], ["C", 0.6668, 0.1672, 0.597], ["C", 0.834, 0.5023, 0.5988], ["C", 0.0004, 0.8343, 0.5995], ["C", 0.999, 0.3329, 0.5986], ["Si", 0.1659, 0.6664, 0.5563], ["Si", 0.3334, 0.0002, 0.5559], ["Si", 0.1663, 0.1667, 0.556], ["Si", 0.3332, 0.5006, 0.5554], ["Si", 0.4998, 0.8335, 0.5558], ["Si", 0.4999, 0.3335, 0.5558], ["Si", 0.667, 0.6672, 0.5559], ["Si", 0.8333, 0.9998, 0.5563], ["Si", 0.6665, 0.1666, 0.5556], ["Si", 0.8337, 0.5008, 0.5566], ["Si", 1.0, 0.8333, 0.5567], ["Si", 0.9995, 0.3333, 0.5563], ["C", 0.1667, 0.5, 0.5419], ["C", 0.3333, 0.8333, 0.5419], ["C", 0.1667, 1.0, 0.5419], ["C", 0.3333, 0.3333, 0.5419], ["C", 0.5, 0.6667, 0.5419], ["C", 0.5, 0.1667, 0.5419], ["C", 0.6667, 0.5, 0.5419], ["C", 0.8333, 0.8333, 0.5419], ["C", 0.6667, 1.0, 0.5419], ["C", 0.8333, 0.3333, 0.5419], ["C", 0.0, 0.6667, 0.5419], ["C", 0.0, 0.1667, 0.5419], ["Si", 0.1667, 0.5, 0.4996], ["Si", 0.3333, 0.8333, 0.4996], ["Si", 0.1667, 1.0, 0.4996], ["Si", 0.3333, 0.3333, 0.4996], ["Si", 0.5, 0.6667, 0.4996], ["Si", 0.5, 0.1667, 0.4996], ["Si", 0.6667, 0.5, 0.4996], ["Si", 0.8333, 0.8333, 0.4996], ["Si", 0.6667, 1.0, 0.4996], ["Si", 0.8333, 0.3333, 0.4996], ["Si", 0.0, 0.6667, 0.4996], ["Si", 0.0, 0.1667, 0.4996], ["C", 0.1667, 0.6667, 0.4855], ["C", 0.3333, 0.0, 0.4855], ["C", 0.1667, 0.1667, 0.4855], ["C", 0.3333, 0.5, 0.4855], ["C", 0.5, 0.8333, 0.4855], ["C", 0.5, 0.3333, 0.4855], ["C", 0.6667, 0.6667, 0.4855], ["C", 0.8333, 0.0, 0.4855], ["C", 0.6667, 0.1667, 0.4855], ["C", 0.8333, 0.5, 0.4855], ["C", 0.0, 0.8333, 0.4855], ["C", 0.0, 0.3333, 0.4855], ["Si", 0.1667, 0.6667, 0.4433], ["Si", 0.3333, 0.0, 0.4433], ["Si", 0.1667, 0.1667, 0.4433], ["Si", 0.3333, 0.5, 0.4433], ["Si", 0.5, 0.8333, 0.4433], ["Si", 0.5, 0.3333, 0.4433], ["Si", 0.6667, 0.6667, 0.4433], ["Si", 0.8333, 0.0, 0.4433], ["Si", 0.6667, 0.1667, 0.4433], ["Si", 0.8333, 0.5, 0.4433], ["Si", 0.0, 0.8333, 0.4433], ["Si", 0.0, 0.3333, 0.4433], ["C", 1.0, 0.5, 0.4294], ["C", 0.1667, 0.8333, 0.4294], ["C", 0.0, 0.0, 0.4294], ["C", 0.1667, 0.3333, 0.4294], ["C", 0.3333, 0.6667, 0.4294], ["C", 0.3333, 0.1667, 0.4294], ["C", 0.5, 0.5, 0.4294], ["C", 0.6667, 0.8333, 0.4294], ["C", 0.5, 1.0, 0.4294], ["C", 0.6667, 0.3333, 0.4294], ["C", 0.8333, 0.6667, 0.4294], ["C", 0.8333, 0.1667, 0.4294], ["Si", 1.0, 0.5, 0.3871], ["Si", 0.1667, 0.8333, 0.3871], ["Si", 0.0, 0.0, 0.3871], ["Si", 0.1667, 0.3333, 0.3871], ["Si", 0.3333, 0.6667, 0.3871], ["Si", 0.3333, 0.1667, 0.3871], ["Si", 0.5, 0.5, 0.3871], ["Si", 0.6667, 0.8333, 0.3871], ["Si", 0.5, 1.0, 0.3871], ["Si", 0.6667, 0.3333, 0.3871], ["Si", 0.8333, 0.6667, 0.3871], ["Si", 0.8333, 0.1667, 0.3871], ["C", 0.1667, 0.6667, 0.373], ["C", 0.3333, 0.0, 0.373], ["C", 0.1667, 0.1667, 0.373], ["C", 0.3333, 0.5, 0.373], ["C", 0.5, 0.8333, 0.373], ["C", 0.5, 0.3333, 0.373], ["C", 0.6667, 0.6667, 0.373], ["C", 0.8333, 0.0, 0.373], ["C", 0.6667, 0.1667, 0.373], ["C", 0.8333, 0.5, 0.373], ["C", 0.0, 0.8333, 0.373], ["C", 0.0, 0.3333, 0.373], ["H", 0.1667, 0.6667, 0.3491], ["H", 0.3333, 0.0, 0.3491], ["H", 0.1667, 0.1667, 0.3491], ["H", 0.3333, 0.5, 0.3491], ["H", 0.5, 0.8333, 0.3491], ["H", 0.5, 0.3333, 0.3491], ["H", 0.6667, 0.6667, 0.3491], ["H", 0.8333, 0.0, 0.3491], ["H", 0.6667, 0.1667, 0.3491], ["H", 0.8333, 0.5, 0.3491], ["H", 0.0, 0.8333, 0.3491], ["H", 0.0, 0.3333, 0.3491], ["Si", 0.0031, 0.5, 0.9991], ["Si", 0.163, 0.8312, 0.0001], ["Si", 0.9981, 0.0028, 0.0], ["Si", 0.1698, 0.3339, 0.9994], ["Si", 0.3381, 0.6635, 0.9995], ["Si", 0.3322, 0.1678, 0.0007], ["Si", 0.5008, 0.4959, 0.9982], ["Si", 0.663, 0.8401, 0.999], ["Si", 0.4927, 0.0021, 0.9978], ["Si", 0.6717, 0.3355, 0.9985], ["Si", 0.8307, 0.6702, 0.9979], ["Si", 0.8317, 0.1686, 0.0004], ["C", 0.1696, 0.6668, 0.013], ["C", 0.3276, 0.9989, 0.0141], ["C", 0.1655, 0.1669, 0.0143], ["C", 0.3363, 0.4985, 0.0138], ["C", 0.4969, 0.8357, 0.0135], ["C", 0.5026, 0.3331, 0.0136], ["C", 0.664, 0.6689, 0.0121], ["C", 0.832, 0.0015, 0.0141], ["C", 0.6641, 0.1666, 0.0136], ["C", 0.8365, 0.5047, 0.0126], ["C", 0.9976, 0.8339, 0.0134], ["C", 0.0015, 0.3343, 0.0138], ["Si", 0.1674, 0.6667, 0.0558], ["Si", 0.3324, 0.9997, 0.0561], ["Si", 0.1663, 0.1667, 0.0563], ["Si", 0.3342, 0.4998, 0.056], ["Si", 0.4995, 0.8339, 0.0558], ["Si", 0.5008, 0.3335, 0.0559], ["Si", 0.666, 0.6669, 0.0553], ["Si", 0.8329, 0.0001, 0.0562], ["Si", 0.6658, 0.1665, 0.0557], ["Si", 0.8338, 0.5009, 0.0554], ["Si", 0.9995, 0.8333, 0.0559], ["Si", 0.0003, 0.3336, 0.056], ["C", 0.1667, 0.5, 0.0702], ["C", 0.3333, 0.8333, 0.0702], ["C", 0.1667, 1.0, 0.0702], ["C", 0.3333, 0.3333, 0.0702], ["C", 0.5, 0.6667, 0.0702], ["C", 0.5, 0.1667, 0.0702], ["C", 0.6667, 0.5, 0.0702], ["C", 0.8333, 0.8333, 0.0702], ["C", 0.6667, 1.0, 0.0702], ["C", 0.8333, 0.3333, 0.0702], ["C", 0.0, 0.6667, 0.0702], ["C", 0.0, 0.1667, 0.0702], ["Si", 0.1667, 0.5, 0.1125], ["Si", 0.3333, 0.8333, 0.1125], ["Si", 0.1667, 1.0, 0.1125], ["Si", 0.3333, 0.3333, 0.1125], ["Si", 0.5, 0.6667, 0.1125], ["Si", 0.5, 0.1667, 0.1125], ["Si", 0.6667, 0.5, 0.1125], ["Si", 0.8333, 0.8333, 0.1125], ["Si", 0.6667, 1.0, 0.1125], ["Si", 0.8333, 0.3333, 0.1125], ["Si", 0.0, 0.6667, 0.1125], ["Si", 0.0, 0.1667, 0.1125], ["C", 0.1667, 0.6667, 0.1266], ["C", 0.3333, 0.0, 0.1266], ["C", 0.1667, 0.1667, 0.1266], ["C", 0.3333, 0.5, 0.1266], ["C", 0.5, 0.8333, 0.1266], ["C", 0.5, 0.3333, 0.1266], ["C", 0.6667, 0.6667, 0.1266], ["C", 0.8333, 0.0, 0.1266], ["C", 0.6667, 0.1667, 0.1266], ["C", 0.8333, 0.5, 0.1266], ["C", 0.0, 0.8333, 0.1266], ["C", 0.0, 0.3333, 0.1266], ["Si", 0.1667, 0.6667, 0.1687], ["Si", 0.3333, 0.0, 0.1687], ["Si", 0.1667, 0.1667, 0.1687], ["Si", 0.3333, 0.5, 0.1687], ["Si", 0.5, 0.8333, 0.1687], ["Si", 0.5, 0.3333, 0.1687], ["Si", 0.6667, 0.6667, 0.1687], ["Si", 0.8333, 0.0, 0.1687], ["Si", 0.6667, 0.1667, 0.1687], ["Si", 0.8333, 0.5, 0.1687], ["Si", 0.0, 0.8333, 0.1687], ["Si", 0.0, 0.3333, 0.1687], ["C", 1.0, 0.5, 0.1826], ["C", 0.1667, 0.8333, 0.1826], ["C", 0.0, 0.0, 0.1826], ["C", 0.1667, 0.3333, 0.1826], ["C", 0.3333, 0.6667, 0.1826], ["C", 0.3333, 0.1667, 0.1826], ["C", 0.5, 0.5, 0.1826], ["C", 0.6667, 0.8333, 0.1826], ["C", 0.5, 1.0, 0.1826], ["C", 0.6667, 0.3333, 0.1826], ["C", 0.8333, 0.6667, 0.1826], ["C", 0.8333, 0.1667, 0.1826], ["Si", 1.0, 0.5, 0.2249], ["Si", 0.1667, 0.8333, 0.2249], ["Si", 0.0, 0.0, 0.2249], ["Si", 0.1667, 0.3333, 0.2249], ["Si", 0.3333, 0.6667, 0.2249], ["Si", 0.3333, 0.1667, 0.2249], ["Si", 0.5, 0.5, 0.2249], ["Si", 0.6667, 0.8333, 0.2249], ["Si", 0.5, 1.0, 0.2249], ["Si", 0.6667, 0.3333, 0.2249], ["Si", 0.8333, 0.6667, 0.2249], ["Si", 0.8333, 0.1667, 0.2249], ["C", 0.1667, 0.6667, 0.239], ["C", 0.3333, 0.0, 0.239], ["C", 0.1667, 0.1667, 0.239], ["C", 0.3333, 0.5, 0.239], ["C", 0.5, 0.8333, 0.239], ["C", 0.5, 0.3333, 0.239], ["C", 0.6667, 0.6667, 0.239], ["C", 0.8333, 0.0, 0.239], ["C", 0.6667, 0.1667, 0.239], ["C", 0.8333, 0.5, 0.239], ["C", 0.0, 0.8333, 0.239], ["C", 0.0, 0.3333, 0.239], ["H", 0.1667, 0.6667, 0.2629], ["H", 0.3333, 0.0, 0.2629], ["H", 0.1667, 0.1667, 0.2629], ["H", 0.3333, 0.5, 0.2629], ["H", 0.5, 0.8333, 0.2629], ["H", 0.5, 0.3333, 0.2629], ["H", 0.6667, 0.6667, 0.2629], ["H", 0.8333, 0.0, 0.2629], ["H", 0.6667, 0.1667, 0.2629], ["H", 0.8333, 0.5, 0.2629], ["H", 0.0, 0.8333, 0.2629], ["H", 0.0, 0.3333, 0.2629], ["O", 0.6409, 0.3354, 0.7165], ["O", 0.3499, 0.6533, 0.9624], ["O", 0.4443, 0.0269, 0.6939], ["Lu", 0.832, 0.3902, 0.7443], ["O", 0.3064, 0.1147, 0.898], ["O", 0.8109, 0.669, 0.6499], ["O", 0.0153, 0.0937, 0.707], ["O", 0.3263, 0.17, 0.964], ["O", 0.4202, 0.5552, 0.7596], ["O", 0.0403, 0.5935, 0.7326], ["Y", 0.8031, 0.8585, 0.8014], ["Lu", 0.0109, 0.2484, 0.6774], ["O", 0.4044, 0.2619, 0.7655], ["N", 0.0012, 0.786, 0.7975], ["Y", 0.8203, 0.55, 0.8081], ["O", 0.3471, 0.3669, 0.8277], ["Lu", 0.6277, 0.0654, 0.8015], ["Lu", 0.4837, 0.86, 0.6765], ["O", 0.3248, 0.164, 0.6479], ["O", 0.631, 0.652, 0.7081], ["O", 0.0779, 0.2903, 0.7612], ["O", 0.2215, 0.0333, 0.7303], ["Lu", 0.2839, 0.2976, 0.874], ["O", 0.4039, 0.0006, 0.782], ["Y", 0.1014, 0.6586, 0.6844], ["Y", 0.066, 0.9117, 0.8601], ["N", 0.2241, 0.438, 0.8977], ["O", 0.6296, 0.7182, 0.9059], ["O", 0.6584, 0.0768, 0.8506], ["Lu", 0.4296, 0.5598, 0.9265], ["O", 0.0143, 0.5004, 0.9623], ["O", 0.5014, 0.4305, 0.8948], ["Lu", 0.7579, 0.319, 0.8657], ["O", 0.4782, 0.8904, 0.9037], ["O", 0.6839, 0.3437, 0.9622], ["Y", 0.5575, 0.4656, 0.7436], ["O", 0.1574, 0.7165, 0.9023], ["O", 0.9256, 0.4274, 0.9035], ["Lu", 0.5679, 0.7759, 0.7388], ["O", 0.6821, 0.1454, 0.7555], ["Lu", 0.8111, 0.8582, 0.9324], ["O", 0.6102, 0.2758, 0.8228], ["Y", 0.8229, 0.8539, 0.6837], ["O", 0.9779, 0.8387, 0.9069], ["Y", 0.957, 0.6211, 0.9306], ["Y", 0.0134, 0.3122, 0.934], ["Lu", 0.4475, 0.1056, 0.7397], ["O", 0.7821, 0.5614, 0.7583], ["O", 0.1803, 0.836, 0.6497], ["Y", 0.634, 0.4742, 0.6761], ["O", 0.6494, 0.6222, 0.8163], ["O", 0.8541, 0.0935, 0.8015], ["Lu", 0.3237, 0.8026, 0.9374], ["O", 0.8316, 0.6847, 0.961], ["O", 0.9973, 0.7939, 0.6983], ["Lu", 0.1111, 0.5278, 0.8771], ["O", 0.6827, 0.9513, 0.7059], ["O", 0.3332, 0.6709, 0.6487], ["O", 0.8228, 0.1611, 0.6486], ["O", 0.8746, 0.2712, 0.7099], ["Lu", 0.9692, 0.7743, 0.7468], ["Lu", 0.3939, 0.1923, 0.8114], ["Lu", 0.2153, 0.2347, 0.7347], ["O", 0.9584, 0.3263, 0.8506], ["Y", 0.678, 0.6282, 0.8683], ["O", 0.8271, 0.8747, 0.7505], ["O", 0.0057, 0.4974, 0.6502], ["O", 0.1698, 0.404, 0.7079], ["Lu", 0.2072, 0.5436, 0.7454], ["O", 0.83, 0.8636, 0.8508], ["Lu", 0.0214, 0.3248, 0.8053], ["Lu", 0.6536, 0.0555, 0.9328], ["N", 0.6638, 0.3264, 0.6492], ["O", 0.0005, 0.0067, 0.6498], ["Lu", 0.2236, 0.8204, 0.803], ["N", 0.2854, 0.9708, 0.8386], ["Y", 0.427, 0.5873, 0.8066], ["O", 0.1786, 0.3364, 0.9633], ["O", 0.4925, 0.5048, 0.6464], ["Lu", 0.865, 0.0782, 0.862], ["Lu", 0.8585, 0.1001, 0.7417], ["O", 0.5008, 0.4793, 0.9614], ["O", 0.8943, 0.405, 0.7902], ["Lu", 0.4489, 0.0236, 0.8746], ["Y", 0.6759, 0.1905, 0.6826], ["O", 0.9956, 0.0038, 0.9631], ["O", 0.0851, 0.1201, 0.8563], ["N", 0.3625, 0.7048, 0.711], ["O", 0.1874, 0.3542, 0.6476], ["O", 0.222, 0.5981, 0.7992], ["O", 0.6547, 0.8351, 0.6491], ["O", 0.1496, 0.8193, 0.9622], ["O", 0.4006, 0.3621, 0.7054], ["Y", 0.1637, 0.0027, 0.9359], ["Y", 0.1944, 0.0119, 0.6809], ["O", 0.8283, 0.5499, 0.858], ["O", 0.614, 0.2012, 0.9014], ["O", 0.579, 0.8337, 0.7888], ["O", 0.661, 0.8615, 0.9626], ["Y", 0.508, 0.2877, 0.9325], ["Lu", 0.3537, 0.5143, 0.6811], ["O", 0.8565, 0.076, 0.909], ["O", 0.833, 0.1737, 0.9639], ["N", 0.471, 0.0027, 0.9603]]}, "structure_after_r2scan": {"lattice_angstrom": [[9.228, 5.328, 0.0], [-9.228, 5.328, 0.0], [0.0, 0.0, 44.773]], "sites_fractional": [["Si", 0.9967, 0.4971, 0.6138], ["Si", 0.167, 0.8305, 0.613], ["Si", 0.0007, 0.001, 0.6134], ["Si", 0.1688, 0.3352, 0.6114], ["Si", 0.3293, 0.6642, 0.6128], ["Si", 0.3335, 0.1701, 0.613], ["Si", 0.4991, 0.4998, 0.6107], ["Si", 0.6675, 0.8319, 0.6132], ["Si", 0.4994, 0.0017, 0.6038], ["Si", 0.6654, 0.3321, 0.613], ["Si", 0.8288, 0.6639, 0.614], ["Si", 0.8323, 0.1634, 0.612], ["C", 0.1649, 0.6648, 0.5987], ["C", 0.3311, 0.0001, 0.5982], ["C", 0.1658, 0.1665, 0.5982], ["C", 0.3331, 0.502, 0.5975], ["C", 0.4989, 0.832, 0.599], ["C", 0.4993, 0.3328, 0.5978], ["C", 0.6663, 0.6674, 0.598], ["C", 0.8328, 0.9977, 0.5986], ["C", 0.6681, 0.1666, 0.5973], ["C", 0.8328, 0.5002, 0.5989], ["C", 0.9996, 0.8322, 0.6], ["C", 0.9985, 0.332, 0.5986], ["Si", 0.1654, 0.6654, 0.5563], ["Si", 0.3322, 0.0001, 0.5552], ["Si", 0.1662, 0.1667, 0.5562], ["Si", 0.3328, 0.5001, 0.5557], ["Si", 0.4999, 0.8325, 0.5553], ["Si", 0.4998, 0.3336, 0.556], ["Si", 0.6673, 0.6669, 0.5561], ["Si", 0.834, 0.9993, 0.5563], ["Si", 0.6676, 0.1674, 0.5548], ["Si", 0.8333, 0.5007, 0.5566], ["Si", 0.9993, 0.8325, 0.5568], ["Si", 0.9997, 0.3331, 0.5563], ["C", 0.1667, 0.5, 0.5419], ["C", 0.3333, 0.8333, 0.5419], ["C", 0.1667, 1.0, 0.5419], ["C", 0.3333, 0.3333, 0.5419], ["C", 0.5, 0.6667, 0.5419], ["C", 0.5, 0.1667, 0.5419], ["C", 0.6667, 0.5, 0.5419], ["C", 0.8333, 0.8333, 0.5419], ["C", 0.6667, 1.0, 0.5419], ["C", 0.8333, 0.3333, 0.5419], ["C", 0.0, 0.6667, 0.5419], ["C", 0.0, 0.1667, 0.5419], ["Si", 0.1667, 0.5, 0.4996], ["Si", 0.3333, 0.8333, 0.4996], ["Si", 0.1667, 1.0, 0.4996], ["Si", 0.3333, 0.3333, 0.4996], ["Si", 0.5, 0.6667, 0.4996], ["Si", 0.5, 0.1667, 0.4996], ["Si", 0.6667, 0.5, 0.4996], ["Si", 0.8333, 0.8333, 0.4996], ["Si", 0.6667, 1.0, 0.4996], ["Si", 0.8333, 0.3333, 0.4996], ["Si", 0.0, 0.6667, 0.4996], ["Si", 0.0, 0.1667, 0.4996], ["C", 0.1667, 0.6667, 0.4855], ["C", 0.3333, 0.0, 0.4855], ["C", 0.1667, 0.1667, 0.4855], ["C", 0.3333, 0.5, 0.4855], ["C", 0.5, 0.8333, 0.4855], ["C", 0.5, 0.3333, 0.4855], ["C", 0.6667, 0.6667, 0.4855], ["C", 0.8333, 0.0, 0.4855], ["C", 0.6667, 0.1667, 0.4855], ["C", 0.8333, 0.5, 0.4855], ["C", 0.0, 0.8333, 0.4855], ["C", 0.0, 0.3333, 0.4855], ["Si", 0.1667, 0.6667, 0.4433], ["Si", 0.3333, 0.0, 0.4433], ["Si", 0.1667, 0.1667, 0.4433], ["Si", 0.3333, 0.5, 0.4433], ["Si", 0.5, 0.8333, 0.4433], ["Si", 0.5, 0.3333, 0.4433], ["Si", 0.6667, 0.6667, 0.4433], ["Si", 0.8333, 0.0, 0.4433], ["Si", 0.6667, 0.1667, 0.4433], ["Si", 0.8333, 0.5, 0.4433], ["Si", 0.0, 0.8333, 0.4433], ["Si", 0.0, 0.3333, 0.4433], ["C", 1.0, 0.5, 0.4294], ["C", 0.1667, 0.8333, 0.4294], ["C", 0.0, 0.0, 0.4294], ["C", 0.1667, 0.3333, 0.4294], ["C", 0.3333, 0.6667, 0.4294], ["C", 0.3333, 0.1667, 0.4294], ["C", 0.5, 0.5, 0.4294], ["C", 0.6667, 0.8333, 0.4294], ["C", 0.5, 1.0, 0.4294], ["C", 0.6667, 0.3333, 0.4294], ["C", 0.8333, 0.6667, 0.4294], ["C", 0.8333, 0.1667, 0.4294], ["Si", 1.0, 0.5, 0.3871], ["Si", 0.1667, 0.8333, 0.3871], ["Si", 0.0, 0.0, 0.3871], ["Si", 0.1667, 0.3333, 0.3871], ["Si", 0.3333, 0.6667, 0.3871], ["Si", 0.3333, 0.1667, 0.3871], ["Si", 0.5, 0.5, 0.3871], ["Si", 0.6667, 0.8333, 0.3871], ["Si", 0.5, 1.0, 0.3871], ["Si", 0.6667, 0.3333, 0.3871], ["Si", 0.8333, 0.6667, 0.3871], ["Si", 0.8333, 0.1667, 0.3871], ["C", 0.1667, 0.6667, 0.373], ["C", 0.3333, 0.0, 0.373], ["C", 0.1667, 0.1667, 0.373], ["C", 0.3333, 0.5, 0.373], ["C", 0.5, 0.8333, 0.373], ["C", 0.5, 0.3333, 0.373], ["C", 0.6667, 0.6667, 0.373], ["C", 0.8333, 0.0, 0.373], ["C", 0.6667, 0.1667, 0.373], ["C", 0.8333, 0.5, 0.373], ["C", 0.0, 0.8333, 0.373], ["C", 0.0, 0.3333, 0.373], ["H", 0.1667, 0.6667, 0.3491], ["H", 0.3333, 0.0, 0.3491], ["H", 0.1667, 0.1667, 0.3491], ["H", 0.3333, 0.5, 0.3491], ["H", 0.5, 0.8333, 0.3491], ["H", 0.5, 0.3333, 0.3491], ["H", 0.6667, 0.6667, 0.3491], ["H", 0.8333, 0.0, 0.3491], ["H", 0.6667, 0.1667, 0.3491], ["H", 0.8333, 0.5, 0.3491], ["H", 0.0, 0.8333, 0.3491], ["H", 0.0, 0.3333, 0.3491], ["Si", 0.004, 0.4989, 0.9995], ["Si", 0.1638, 0.8299, 0.0008], ["Si", 0.9991, 0.0018, 0.001], ["Si", 0.1699, 0.3324, 0.0], ["Si", 0.339, 0.6622, 0.0001], ["Si", 0.3335, 0.1678, 0.0015], ["Si", 0.5012, 0.495, 0.9986], ["Si", 0.6646, 0.838, 0.9996], ["Si", 0.4938, 0.0008, 0.9983], ["Si", 0.6729, 0.3356, 0.9992], ["Si", 0.8322, 0.6683, 0.9986], ["Si", 0.833, 0.1682, 0.0009], ["C", 0.1706, 0.6658, 0.0132], ["C", 0.3289, 0.9984, 0.0143], ["C", 0.1665, 0.1663, 0.0147], ["C", 0.3366, 0.4973, 0.014], ["C", 0.4985, 0.8344, 0.0137], ["C", 0.5037, 0.3328, 0.0139], ["C", 0.6654, 0.6677, 0.0123], ["C", 0.8328, 0.0008, 0.0143], ["C", 0.6651, 0.166, 0.0138], ["C", 0.8375, 0.5036, 0.013], ["C", 0.9986, 0.8328, 0.0138], ["C", 0.002, 0.3335, 0.0141], ["Si", 0.1677, 0.6664, 0.0559], ["Si", 0.3326, 0.9995, 0.0562], ["Si", 0.1664, 0.1665, 0.0565], ["Si", 0.3343, 0.4995, 0.0561], ["Si", 0.4998, 0.8337, 0.0558], ["Si", 0.501, 0.3334, 0.056], ["Si", 0.6662, 0.6666, 0.0554], ["Si", 0.833, 0.0, 0.0563], ["Si", 0.6659, 0.1663, 0.0558], ["Si", 0.8342, 0.5007, 0.0556], ["Si", 0.9996, 0.8331, 0.0561], ["Si", 0.0003, 0.3334, 0.0561], ["C", 0.1667, 0.5, 0.0702], ["C", 0.3333, 0.8333, 0.0702], ["C", 0.1667, 1.0, 0.0702], ["C", 0.3333, 0.3333, 0.0702], ["C", 0.5, 0.6667, 0.0702], ["C", 0.5, 0.1667, 0.0702], ["C", 0.6667, 0.5, 0.0702], ["C", 0.8333, 0.8333, 0.0702], ["C", 0.6667, 1.0, 0.0702], ["C", 0.8333, 0.3333, 0.0702], ["C", 0.0, 0.6667, 0.0702], ["C", 0.0, 0.1667, 0.0702], ["Si", 0.1667, 0.5, 0.1125], ["Si", 0.3333, 0.8333, 0.1125], ["Si", 0.1667, 1.0, 0.1125], ["Si", 0.3333, 0.3333, 0.1125], ["Si", 0.5, 0.6667, 0.1125], ["Si", 0.5, 0.1667, 0.1125], ["Si", 0.6667, 0.5, 0.1125], ["Si", 0.8333, 0.8333, 0.1125], ["Si", 0.6667, 1.0, 0.1125], ["Si", 0.8333, 0.3333, 0.1125], ["Si", 0.0, 0.6667, 0.1125], ["Si", 0.0, 0.1667, 0.1125], ["C", 0.1667, 0.6667, 0.1266], ["C", 0.3333, 0.0, 0.1266], ["C", 0.1667, 0.1667, 0.1266], ["C", 0.3333, 0.5, 0.1266], ["C", 0.5, 0.8333, 0.1266], ["C", 0.5, 0.3333, 0.1266], ["C", 0.6667, 0.6667, 0.1266], ["C", 0.8333, 0.0, 0.1266], ["C", 0.6667, 0.1667, 0.1266], ["C", 0.8333, 0.5, 0.1266], ["C", 0.0, 0.8333, 0.1266], ["C", 0.0, 0.3333, 0.1266], ["Si", 0.1667, 0.6667, 0.1687], ["Si", 0.3333, 0.0, 0.1687], ["Si", 0.1667, 0.1667, 0.1687], ["Si", 0.3333, 0.5, 0.1687], ["Si", 0.5, 0.8333, 0.1687], ["Si", 0.5, 0.3333, 0.1687], ["Si", 0.6667, 0.6667, 0.1687], ["Si", 0.8333, 0.0, 0.1687], ["Si", 0.6667, 0.1667, 0.1687], ["Si", 0.8333, 0.5, 0.1687], ["Si", 0.0, 0.8333, 0.1687], ["Si", 0.0, 0.3333, 0.1687], ["C", 1.0, 0.5, 0.1826], ["C", 0.1667, 0.8333, 0.1826], ["C", 0.0, 0.0, 0.1826], ["C", 0.1667, 0.3333, 0.1826], ["C", 0.3333, 0.6667, 0.1826], ["C", 0.3333, 0.1667, 0.1826], ["C", 0.5, 0.5, 0.1826], ["C", 0.6667, 0.8333, 0.1826], ["C", 0.5, 1.0, 0.1826], ["C", 0.6667, 0.3333, 0.1826], ["C", 0.8333, 0.6667, 0.1826], ["C", 0.8333, 0.1667, 0.1826], ["Si", 1.0, 0.5, 0.2249], ["Si", 0.1667, 0.8333, 0.2249], ["Si", 0.0, 0.0, 0.2249], ["Si", 0.1667, 0.3333, 0.2249], ["Si", 0.3333, 0.6667, 0.2249], ["Si", 0.3333, 0.1667, 0.2249], ["Si", 0.5, 0.5, 0.2249], ["Si", 0.6667, 0.8333, 0.2249], ["Si", 0.5, 1.0, 0.2249], ["Si", 0.6667, 0.3333, 0.2249], ["Si", 0.8333, 0.6667, 0.2249], ["Si", 0.8333, 0.1667, 0.2249], ["C", 0.1667, 0.6667, 0.239], ["C", 0.3333, 0.0, 0.239], ["C", 0.1667, 0.1667, 0.239], ["C", 0.3333, 0.5, 0.239], ["C", 0.5, 0.8333, 0.239], ["C", 0.5, 0.3333, 0.239], ["C", 0.6667, 0.6667, 0.239], ["C", 0.8333, 0.0, 0.239], ["C", 0.6667, 0.1667, 0.239], ["C", 0.8333, 0.5, 0.239], ["C", 0.0, 0.8333, 0.239], ["C", 0.0, 0.3333, 0.239], ["H", 0.1667, 0.6667, 0.2629], ["H", 0.3333, 0.0, 0.2629], ["H", 0.1667, 0.1667, 0.2629], ["H", 0.3333, 0.5, 0.2629], ["H", 0.5, 0.8333, 0.2629], ["H", 0.5, 0.3333, 0.2629], ["H", 0.6667, 0.6667, 0.2629], ["H", 0.8333, 0.0, 0.2629], ["H", 0.6667, 0.1667, 0.2629], ["H", 0.8333, 0.5, 0.2629], ["H", 0.0, 0.8333, 0.2629], ["H", 0.0, 0.3333, 0.2629], ["O", 0.6481, 0.3199, 0.7178], ["O", 0.3518, 0.6513, 0.9629], ["O", 0.4661, 0.0116, 0.6937], ["Lu", 0.8428, 0.3726, 0.7452], ["O", 0.3014, 0.1009, 0.8982], ["O", 0.8107, 0.6604, 0.6505], ["O", 0.0266, 0.0722, 0.7086], ["O", 0.3303, 0.1697, 0.9648], ["O", 0.4222, 0.5364, 0.7628], ["O", 0.0488, 0.5764, 0.732], ["Y", 0.8202, 0.8424, 0.804], ["Lu", 0.0099, 0.2159, 0.6778], ["O", 0.4154, 0.2429, 0.766], ["N", 0.0126, 0.7665, 0.798], ["Y", 0.8324, 0.5278, 0.8097], ["O", 0.3612, 0.3548, 0.829], ["Lu", 0.6377, 0.0452, 0.803], ["Lu", 0.4974, 0.8414, 0.6803], ["O", 0.325, 0.1614, 0.6487], ["O", 0.6599, 0.6405, 0.712], ["O", 0.0944, 0.271, 0.7631], ["O", 0.2455, 0.0282, 0.7284], ["Lu", 0.2926, 0.2939, 0.8751], ["O", 0.4151, 0.9757, 0.7822], ["Y", 0.1081, 0.6539, 0.6835], ["Y", 0.0876, 0.9139, 0.8641], ["N", 0.2347, 0.4386, 0.8982], ["O", 0.6426, 0.7111, 0.9059], ["O", 0.6614, 0.057, 0.8521], ["Lu", 0.44, 0.5651, 0.9267], ["O", 0.0163, 0.498, 0.9626], ["O", 0.5088, 0.4229, 0.8957], ["Lu", 0.767, 0.3055, 0.8673], ["O", 0.4819, 0.8705, 0.9053], ["O", 0.6861, 0.3449, 0.9629], ["Y", 0.567, 0.4505, 0.7455], ["O", 0.1624, 0.7134, 0.9008], ["O", 0.9351, 0.4223, 0.9033], ["Lu", 0.5824, 0.7563, 0.7421], ["O", 0.6986, 0.1348, 0.7579], ["Lu", 0.8171, 0.8495, 0.9336], ["O", 0.6294, 0.2683, 0.8224], ["Y", 0.8279, 0.8345, 0.6845], ["O", 0.986, 0.8329, 0.9089], ["Y", 0.9602, 0.6145, 0.9304], ["Y", 0.0158, 0.3087, 0.9343], ["Lu", 0.4619, 0.0878, 0.7407], ["O", 0.789, 0.5382, 0.7606], ["O", 0.1824, 0.8338, 0.6496], ["Y", 0.63, 0.4615, 0.6767], ["O", 0.6615, 0.6094, 0.8181], ["O", 0.8637, 0.0769, 0.8026], ["Lu", 0.3214, 0.7969, 0.9383], ["O", 0.8363, 0.6802, 0.9616], ["O", 0.0056, 0.7823, 0.6994], ["Lu", 0.1231, 0.5252, 0.8748], ["O", 0.694, 0.9282, 0.7089], ["O", 0.3331, 0.6689, 0.6498], ["O", 0.8249, 0.155, 0.6485], ["O", 0.8807, 0.2486, 0.7106], ["Lu", 0.9692, 0.7482, 0.7483], ["Lu", 0.41, 0.1849, 0.8128], ["Lu", 0.2307, 0.2218, 0.735], ["O", 0.96, 0.3051, 0.8519], ["Y", 0.6899, 0.6168, 0.869], ["O", 0.8378, 0.859, 0.7535], ["O", 0.0026, 0.4972, 0.6503], ["O", 0.1708, 0.3773, 0.7082], ["Lu", 0.2128, 0.5189, 0.7435], ["O", 0.8472, 0.8519, 0.8529], ["Lu", 0.0363, 0.3058, 0.8078], ["Lu", 0.6576, 0.042, 0.9341], ["N", 0.6635, 0.3172, 0.6498], ["O", 0.0005, 0.0061, 0.6506], ["Lu", 0.2356, 0.8068, 0.8064], ["N", 0.2999, 0.9697, 0.8395], ["Y", 0.4379, 0.5775, 0.81], ["O", 0.1762, 0.3308, 0.9639], ["O", 0.4952, 0.5009, 0.647], ["Lu", 0.8708, 0.0627, 0.8637], ["Lu", 0.8721, 0.0831, 0.7444], ["O", 0.5025, 0.4786, 0.9619], ["O", 0.9256, 0.4003, 0.7897], ["Lu", 0.4574, 0.0071, 0.8759], ["Y", 0.6872, 0.1865, 0.6825], ["O", 0.9966, 0.0015, 0.9641], ["O", 0.0936, 0.1168, 0.8574], ["N", 0.3757, 0.6808, 0.713], ["O", 0.1796, 0.3465, 0.6477], ["O", 0.2354, 0.593, 0.817], ["O", 0.6602, 0.8316, 0.6498], ["O", 0.1509, 0.8172, 0.9628], ["O", 0.4142, 0.3633, 0.7061], ["Y", 0.1661, 0.0027, 0.9379], ["Y", 0.1914, 0.0032, 0.6809], ["O", 0.8346, 0.5332, 0.8591], ["O", 0.617, 0.1884, 0.9023], ["O", 0.5915, 0.8171, 0.7912], ["O", 0.6652, 0.8572, 0.9629], ["Y", 0.5121, 0.2807, 0.9335], ["Lu", 0.3454, 0.4956, 0.6797], ["O", 0.8632, 0.0667, 0.9104], ["O", 0.8343, 0.174, 0.9643], ["N", 0.4739, 0.9989, 0.9605]]}, "definitions": "The barrier for holes is the channel's valence edge less the insulator's, and that for electrons is the insulator's conduction edge less the channel's. By our own rule, the glass's valence edge passes over one filled level for every 20 anions, which in oxides usually puts it 0.2 to 0.7 eV under the highest, and with nitrogen can put it further. Its conduction edge passes over up to as many empty levels that are spread over fewer than ten atoms.", "run_times": ["r²SCAN and HSE06 on the channel's crystal (8 atoms): 8 s on 16 vCPUs (Intel Xeon).", "melt, quench and vibrations of the glass with PET-MAD, 6 runs (97 atoms): 1,610 to 1,893 s each on 4 vCPUs (AMD EPYC).", "r²SCAN relaxation of the glass in the DFT code, 6 runs (97 atoms): 231 to 639 s each on 16 vCPUs (AMD EPYC, Intel Xeon).", "levels of the glass in the DFT code, once with HSE06 and twice with dielectric-dependent PBE0, 6 runs (97 atoms): 412 to 849 s each on 16 vCPUs (AMD EPYC, Intel Xeon).", "melt and quench of the insulator on the channel with PET-MAD, 10 runs (272 atoms): 753 to 1,747 s each on 16 vCPUs (AMD EPYC, Intel Xeon).", "r²SCAN relaxation of the stack in the DFT code, 10 runs (368 atoms): 267 to 894 s each on 16 vCPUs (AMD EPYC, Intel Xeon)."]}